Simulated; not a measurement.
{"formula": "Sr4SbAsO", "space_group": "I4mm", "property": "dielectric response", "method": {"name": "r²SCAN perturbation theory for the field, and r²SCAN+rVV10 finite displacements for the vibrations, at 0 K", "program": "dft", "known_error": "In our tests against measurements, in r²SCAN, electronic permittivities of main-group and closed-shell compounds were typically 4% too high (65 crystals), and static ones under 20 were 4% off (85, mostly measured at room temperature)."}, "notes": ["In our tests on crystals that have gaps under 1.5 eV and no Pb or Bi, the electronic permittivity was up to 40% off.", "The indices and the reflectance, at normal incidence, hold well below the gap and above the vibrations, and the polarisability is by Clausius and Mossotti's relation. A single permittivity is a mean over directions, and the single index and the reflectance follow from the mean electronic permittivity. The principal indices are listed lowest first, and the birefringence is their spread.", "Tensors have x along a and y in the plane of a and b, and a Born tensor is that of the atom at its site's listed position, with a row for each direction of the field. An element's sites are numbered in the structure's order.", "The listed frequencies are harmonic, at Γ and transverse, with each degenerate set given once. Stability away from Γ wasn't calculated.", "The static permittivity is for a cell that keeps its shape, so it leaves out any part from a piezoelectric strain.", "The values leave out spin–orbit coupling.", "The remaining notes are on the crystal's structure and ground state.", "The gap in r²SCAN+rVV10 is typically 20 to 30% too narrow, by our tests.", "With spin–orbit coupling a gap in r²SCAN+rVV10 is usually too narrow, so it needn't be nearer the real one than the gap without."], "values": {"static_permittivity": 18.4, "electronic_permittivity": 6.89, "ionic_permittivity": 11.5, "refractive_index": 2.63, "principal_refractive_indices": [2.582, 2.646, 2.646], "birefringence": 0.064, "reflectance_below_the_gap": 0.201, "electronic_polarisability_Å3_per_formula_unit": 32.0, "static_permittivity_tensor": [[20.4, 0, 0], [0, 20.4, 0], [0, 0, 14.4]], "electronic_permittivity_tensor": [[7.0, 0, 0], [0, 7.0, 0], [0, 0, 6.67]], "born_charges_e": [{"site": "Sr1", "mean": 2.4, "tensor": [[2.4, 0, 0], [0, 2.4, 0], [0, 0, 2.42]]}, {"site": "Sr2", "mean": 2.26, "tensor": [[2.36, 0, 0], [0, 2.36, 0], [0, 0, 2.06]]}, {"site": "Sr3", "mean": 2.32, "tensor": [[2.61, 0, 0], [0, 2.11, 0], [0, 0, 2.23]]}, {"site": "Sb", "mean": -3.05, "tensor": [[-3.11, 0, 0], [0, -3.11, 0], [0, 0, -2.94]]}, {"site": "As", "mean": -3.19, "tensor": [[-3.12, 0, 0], [0, -3.12, 0], [0, 0, -3.33]]}, {"site": "O", "mean": -3.06, "tensor": [[-3.25, 0, 0], [0, -3.25, 0], [0, 0, -2.68]]}], "infrared_active_frequencies_cm-1": [72, 76, 99, 100, 108, 127, 151, 162, 167, 274, 331], "permittivity_that_each_adds": [3.35, 0.32, 0.01, 0.47, 3.93, 0.82, 0.61, 0.33, 0.19, 0.47, 0.99], "other_optical_frequencies_cm-1": [87], "highest_polar_longitudinal_frequency_cm-1": 369}, "structure": {"cell": {"a": 4.871, "c": 17.063}, "sites": [["Sr", "2a", 0, 0, 0], ["Sr", "2a", 0, 0, 0.3498], ["Sr", "4b", 0, 0.5, 0.1608], ["Sb", "2a", 0, 0, 0.8039], ["As", "2a", 0, 0, 0.5317], ["O", "2a", 0, 0, 0.1465]], "relaxed_in": "r²SCAN+rVV10", "starting_structure": "a calculated one, made by putting other elements into a structure from the Materials Project or the Crystallography Open Database and relaxing it with the learned potential PET-OMat"}, "ground_state": {"method": "r²SCAN+rVV10", "program": "dft", "energy_above_hull_meV_per_atom": 0, "magnetic_order": "none"}, "notes_on_the_results": {"notes": ["Of the 11.5 that the ions add to the mean permittivity, 3.93 comes from the vibration at 108 cm⁻¹ (kinetic energy 49% Sr, 35% As and 16% Sb), 3.35 from that at 72 cm⁻¹ (80% Sr and 18% Sb) and 0.99 from that at 331 cm⁻¹ (90% O). The polar vibrations' mean frequency, weighted by what each adds and taken over inverse squares, is 98 cm⁻¹.", "The lowest optical vibration's kinetic energy is 80% Sr and 18% Sb, and the highest one's 90% O."]}, "run_times": {"this_property": ["r²SCAN+rVV10 finite-difference Γ-point phonons with their ground state (7 atoms, 72 k-points): 43 s on 16 vCPUs (AMD EPYC).", "r²SCAN DFPT permittivity and Born charges with their ground state (7 atoms, 72 k-points, 486-point k-mesh for the density and further k-points of its own for the field's response): 2.5 min on 4 vCPUs (AMD EPYC).", "Together these used 22 vCPU-minutes."]}}